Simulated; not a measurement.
{"material": "amorphous SiO₂/largely crystalline HfO₂ with an oxide layer of 75% V and 25% La", "family": "dipole layers between amorphous silica and largely crystalline hafnia", "design": {"dopant": "La", "codopant": "V", "share": 75}, "added_cations_1e14_per_cm2": {"La": 1.81, "V": 5.44}, "method": "Learned potentials made this structure. NEP89 quenched the two films, and PET-MAD relaxed them, and then, with every mass set to 25 u, melted the middle of the stack at 5000 K, held it at 3200 K for 4.5 ps, cooled it to 1400 K in 9 ps and then to 100 K, and relaxed it. r²SCAN at 500 eV (PAW, Γ point, dipole correction) then relaxed it for up to 12 steps, towards 0.12 eV/Å. Atoms tagged 0 stayed where the potentials put them, and those tagged 2 moved as one body. The undoped stacks' and crystalline oxides' values were calculated beforehand in the DFT code, with the same PAW files. A threshold shift is the vacuum step of a blank, which is the same stack with a layer of HfO₂, less this stack's.", "check_against_measurements": "This method missed its check: for six elements, differences between mean shifts were 0.32 V off, where 0.25 was allowed and predicting no change gives 0.44. That supports a large change's direction, and not its size. The other quantities are unchecked. No measured shift was compared for V.", "limits": "There is no silicon channel, gate metal or fixed charge, and the layer was put at the interface by hand. The potentials have no explicit long-range electrostatics. PET-MAD's energies favour large dipoles more than r²SCAN's do, so it probably exaggerates differences between layers. The slab's free faces can set its gap. The melt's height is fixed by an assumed volume for each oxide, which the added thickness mostly repeats.", "note": "This is one small glass. Its step scatters from glass to glass by 0.6 to 1.2 V, depending on the layer, so only the mean of many is a prediction. A state's shares are as the DFT code divides it among the atoms, and another division would give other shares.", "zero_of_the_shifts": "The blank only adds HfO₂ to HfO₂, which should shift nothing, yet its vacuum step lies 0.26 ± 0.05 V from that of the stack with no layer, for an unknown cause. So the zero of these shifts is unsure by about that much, and those from the blank were mostly more negative than the measured ones.", "threshold_shift_of_all_cells_V": {"mean": -0.343, "standard_error": 0.073, "cells": 127, "mean_from_the_stack_with_no_layer": -0.077}, "r2SCAN": {"vacuum_step_hafnia_less_silica_eV": -1.121, "slab_gap_eV": 1.703, "highest_filled_state_shares": {"O": 0.95, "Si": 0.0, "Hf": 0.05, "La": 0.0, "V": 0.0}, "lowest_empty_state_shares": {"O": 0.25, "Si": 0.0, "Hf": 0.02, "La": 0.0, "V": 0.72}, "threshold_shift_V": -0.878, "largest_force_left_eV_per_angstrom": 0.105, "dopants": {"La": {"effective_coordination_number": 4.98, "oxygen_bond_angstrom": 2.398, "share_of_its_oxygens_on_Si": 0.09, "share_of_its_oxygens_on_Hf": 0.45}, "V": {"effective_coordination_number": 4.06, "oxygen_bond_angstrom": 1.734, "share_of_its_oxygens_on_Si": 0.04, "share_of_its_oxygens_on_Hf": 0.61}}, "Si_O_Si_bridges": 47, "oxygens_on_one_Si": 2, "O_O_bonds": 0}, "HSE06_on_that_structure": {"vacuum_step_hafnia_less_silica_eV": -1.162, "slab_gap_eV": 2.789}, "structure_from_the_learned_potentials": {"cell_angstrom": [10.5, 10.5, 30.0], "elements": "O O O O Si O O Si O O O Si O O Si O O Si O O O O O O O O O O Si O Si O Si O O Si O Si O O O O Si O Si O O Si O O Si Si Si O O Si O O O O O Si Si O Si Si O Si Si Si O O O O O O O O O O O Hf Hf O Hf Hf O O O O O O O O O O O O O Hf O Hf O Hf O O O Hf O O O O Hf O O O O O Hf O Hf O Hf Hf Hf Hf Hf Hf Hf Hf O O O Hf Hf O O Hf O O O Hf O Hf O O O La O V O O V V O O V O O O O O O O O La O O V V", "tags": "10111101010011110011001101001001100010001001010101010111000000010100100111211111222121211122212122222212121112221111221211211111212212222222111211111111111111111111111111", "positions_angstrom": [[1.254, 2.062, 9.791], [8.316, 8.392, 5.484], [5.604, 3.453, 11.265], [1.829, 0.653, 11.937], [1.695, 2.162, 11.336], [9.746, 5.062, 12.28], [6.318, 6.711, 5.305], [4.267, 3.459, 10.365], [1.421, 1.264, 5.559], [5.727, 0.371, 10.782], [6.534, 1.057, 5.984], [5.37, 5.598, 5.997], [3.523, 10.03, 9.896], [4.155, 4.858, 9.543], [8.659, 9.007, 11.569], [0.452, 2.816, 12.177], [9.181, 1.003, 5.625], [1.27, 0.757, 8.856], [7.365, 9.64, 12.279], [8.185, 2.944, 12.055], [0.269, 9.429, 5.76], [5.67, 9.144, 5.792], [8.774, 7.533, 12.237], [3.435, 7.393, 9.318], [2.613, 5.385, 7.6], [7.254, 5.407, 11.666], [7.86, 4.992, 8.161], [8.038, 2.604, 7.342], [6.857, 3.9, 12.143], [3.978, 0.631, 5.76], [2.709, 4.539, 6.216], [9.148, 6.249, 10.014], [3.558, 8.518, 10.501], [3.137, 3.019, 6.513], [5.168, 0.045, 8.057], [8.206, 8.943, 8.384], [0.938, 9.954, 9.722], [0.126, 0.5, 6.143], [1.202, 4.577, 5.624], [2.591, 0.856, 7.929], [2.995, 3.126, 11.377], [9.595, 8.329, 7.806], [6.825, 8.054, 6.067], [4.993, 8.396, 11.264], [2.78, 1.459, 6.428], [4.384, 2.146, 9.411], [8.992, 4.563, 5.822], [8.717, 6.111, 11.575], [10.44, 6.802, 5.831], [5.236, 4.009, 16.233], [10.389, 5.257, 6.304], [1.15, 9.779, 11.326], [3.793, 6.082, 8.441], [10.132, 9.642, 11.897], [9.539, 3.7, 10.004], [5.759, 9.722, 11.976], [3.939, 5.173, 5.328], [8.042, 10.459, 7.819], [7.034, 8.044, 7.696], [0.086, 0.824, 7.755], [4.993, 6.322, 7.398], [9.786, 8.22, 6.19], [7.77, 4.099, 6.812], [8.296, 8.97, 9.984], [9.235, 4.966, 9.031], [4.724, 0.56, 9.517], [6.305, 4.276, 6.153], [5.329, 0.082, 6.434], [9.623, 3.571, 11.632], [7.97, 1.132, 6.707], [10.423, 5.112, 7.939], [2.211, 8.535, 11.469], [5.74, 0.761, 16.646], [9.56, 3.45, 20.983], [5.622, 7.1, 24.64], [9.632, 7.112, 21.053], [4.338, 5.285, 18.938], [7.376, 8.783, 19.057], [7.102, 0.03, 20.858], [4.602, 9.039, 19.157], [8.384, 1.848, 22.878], [1.664, 8.845, 24.267], [4.25, 0.096, 23.167], [4.738, 1.78, 18.993], [9.498, 3.598, 23.167], [5.735, 5.383, 20.6], [5.662, 5.343, 22.684], [4.876, 7.296, 17.322], [9.858, 8.691, 19.05], [7.016, 7.038, 20.866], [8.063, 7.094, 24.693], [2.812, 0.096, 24.691], [3.135, 5.346, 22.879], [7.012, 5.509, 18.902], [0.371, 7.098, 24.639], [1.838, 7.022, 20.079], [5.622, 3.596, 24.642], [0.414, 8.844, 22.682], [2.812, 3.596, 24.695], [1.664, 5.346, 24.267], [8.063, 0.095, 24.691], [6.916, 8.845, 24.268], [9.535, 5.484, 18.494], [1.664, 1.844, 24.267], [2.243, 9.556, 19.95], [0.412, 5.346, 22.681], [10.012, 0.161, 20.853], [0.614, 8.433, 20.582], [4.534, 0.162, 21.021], [3.135, 1.847, 22.878], [8.386, 8.845, 22.878], [8.384, 5.347, 22.877], [5.981, 8.816, 20.61], [9.972, 2.023, 18.723], [8.253, 3.645, 17.283], [3.678, 4.306, 13.9], [8.063, 3.597, 24.694], [5.662, 1.838, 22.685], [8.501, 7.115, 19.439], [0.412, 1.837, 22.683], [5.925, 5.706, 17.136], [7.816, 6.072, 16.395], [6.915, 1.844, 24.269], [8.409, 3.639, 19.31], [9.44, 2.052, 16.606], [3.498, 7.286, 19.02], [0.506, 2.153, 20.492], [6.009, 1.824, 20.583], [4.249, 3.597, 23.171], [3.29, 3.408, 19.31], [2.812, 7.095, 24.692], [5.663, 8.844, 22.684], [1.542, 3.787, 19.955], [9.5, 0.097, 23.166], [6.915, 5.346, 24.269], [3.135, 8.846, 22.877], [0.372, 3.598, 24.637], [4.25, 7.098, 23.168], [5.622, 0.097, 24.64], [0.371, 0.096, 24.639], [4.991, 9.887, 13.365], [8.583, 10.476, 19.372], [2.193, 7.786, 17.517], [9.5, 7.096, 23.165], [4.5, 7.118, 20.934], [5.392, 6.263, 14.967], [6.449, 3.922, 13.702], [4.538, 8.715, 15.24], [10.12, 3.998, 15.808], [3.457, 0.09, 19.521], [10.4, 6.585, 16.156], [2.43, 7.602, 14.865], [5.121, 4.619, 14.611], [9.312, 5.305, 16.724], [3.058, 2.827, 17.332], [7.529, 1.798, 19.225], [4.035, 1.408, 16.887], [6.975, 9.206, 15.399], [3.539, 1.292, 15.337], [4.441, 3.578, 21.009], [6.912, 3.7, 20.704], [8.544, 0.192, 17.3], [0.618, 1.557, 15.878], [3.264, 0.07, 17.638], [8.072, 1.369, 15.142], [1.849, 3.231, 15.165], [2.425, 1.492, 19.908], [2.306, 5.318, 16.337], [1.696, 6.855, 16.175], [7.269, 0.183, 16.053]]}, "structure_after_r2SCAN": {"cell_angstrom": [10.5, 10.5, 30.0], "elements": "O O O O Si O O Si O O O Si O O Si O O Si O O O O O O O O O O Si O Si O Si O O Si O Si O O O O Si O Si O O Si O O Si Si Si O O Si O O O O O Si Si O Si Si O Si Si Si O O O O O O O O O O O Hf Hf O Hf Hf O O O O O O O O O O O O O Hf O Hf O Hf O O O Hf O O O O Hf O O O O O Hf O Hf O Hf Hf Hf Hf Hf Hf Hf Hf O O O Hf Hf O O Hf O O O Hf O Hf O O O La O V O O V V O O V O O O O O O O O La O O V V", "tags": "10111101010011110011001101001001100010001001010101010111000000010100100111211111222121211122212122222212121112221111221211211111212212222222111211111111111111111111111111", "positions_angstrom": [[1.214, 2.061, 9.792], [8.316, 8.392, 5.484], [5.458, 3.55, 11.415], [1.791, 0.682, 11.94], [1.592, 2.187, 11.354], [9.678, 5.093, 12.289], [6.318, 6.711, 5.305], [4.18, 3.503, 10.43], [1.421, 1.264, 5.559], [5.866, 0.401, 10.636], [6.534, 1.057, 5.984], [5.37, 5.598, 5.997], [3.556, 10.08, 9.934], [4.116, 4.878, 9.568], [8.657, 9.033, 11.568], [0.297, 2.795, 12.149], [9.181, 1.003, 5.625], [1.27, 0.757, 8.856], [7.369, 9.672, 12.29], [8.001, 3.106, 12.18], [0.269, 9.429, 5.76], [5.67, 9.144, 5.792], [8.769, 7.559, 12.226], [3.477, 7.418, 9.319], [2.613, 5.385, 7.6], [7.236, 5.502, 11.429], [7.86, 4.992, 8.161], [8.038, 2.604, 7.342], [6.726, 4.149, 12.181], [3.978, 0.631, 5.76], [2.709, 4.539, 6.216], [9.26, 6.281, 9.979], [3.592, 8.551, 10.502], [3.137, 3.019, 6.513], [5.168, 0.045, 8.057], [8.206, 8.943, 8.384], [0.964, 9.949, 9.721], [0.126, 0.5, 6.143], [1.202, 4.577, 5.624], [2.591, 0.856, 7.929], [2.867, 3.196, 11.399], [9.595, 8.329, 7.806], [6.825, 8.054, 6.067], [5.034, 8.461, 11.268], [2.78, 1.459, 6.428], [4.354, 2.188, 9.48], [8.992, 4.563, 5.822], [8.719, 6.16, 11.5], [10.44, 6.802, 5.831], [5.03, 4.978, 16.21], [10.389, 5.257, 6.304], [1.163, 9.789, 11.329], [3.793, 6.082, 8.441], [10.136, 9.649, 11.878], [9.413, 3.702, 10.038], [5.794, 9.834, 11.882], [3.939, 5.173, 5.328], [8.042, 10.459, 7.819], [7.034, 8.044, 7.696], [0.086, 0.824, 7.755], [4.993, 6.322, 7.398], [9.786, 8.22, 6.19], [7.77, 4.099, 6.812], [8.282, 8.971, 9.987], [9.235, 4.966, 9.031], [4.738, 0.609, 9.498], [6.305, 4.276, 6.153], [5.329, 0.082, 6.434], [9.472, 3.589, 11.67], [7.97, 1.132, 6.707], [10.423, 5.112, 7.939], [2.24, 8.556, 11.462], [5.474, 2.074, 16.768], [9.221, 4.719, 20.982], [5.261, 8.363, 24.626], [9.282, 8.396, 21.023], [4.037, 6.474, 18.909], [6.967, 10.066, 19.046], [6.715, 1.29, 20.854], [4.131, 10.265, 19.142], [8.024, 3.112, 22.864], [1.304, 10.109, 24.253], [3.89, 1.36, 23.154], [4.381, 3.068, 18.991], [9.138, 4.862, 23.153], [5.396, 6.622, 20.6], [5.302, 6.606, 22.67], [4.749, 8.359, 17.265], [9.462, 9.973, 19.029], [6.648, 8.311, 20.844], [7.703, 8.358, 24.679], [2.452, 1.36, 24.677], [2.775, 6.61, 22.865], [6.72, 6.707, 18.932], [0.011, 8.362, 24.625], [1.529, 8.447, 19.94], [5.261, 4.859, 24.628], [0.054, 10.108, 22.668], [2.452, 4.859, 24.681], [1.303, 6.609, 24.253], [7.703, 1.359, 24.677], [6.556, 10.108, 24.254], [9.246, 6.773, 18.523], [1.304, 3.107, 24.253], [1.727, 11.011, 19.86], [0.052, 6.61, 22.667], [9.625, 1.426, 20.853], [0.229, 9.757, 20.551], [4.16, 1.397, 20.992], [2.775, 3.111, 22.864], [8.026, 10.109, 22.864], [8.023, 6.611, 22.863], [5.567, 10.08, 20.582], [9.63, 3.295, 18.723], [7.888, 4.943, 17.284], [3.568, 5.25, 13.845], [7.702, 4.861, 24.68], [5.302, 3.102, 22.671], [8.121, 8.404, 19.428], [0.051, 3.101, 22.669], [5.745, 6.727, 17.086], [7.57, 7.364, 16.429], [6.554, 3.108, 24.255], [8.053, 4.898, 19.33], [9.144, 3.35, 16.634], [3.208, 8.461, 18.919], [0.167, 3.436, 20.477], [5.642, 3.085, 20.583], [3.889, 4.861, 23.157], [2.927, 4.684, 19.308], [2.452, 8.359, 24.678], [5.303, 10.107, 22.67], [1.139, 5.076, 19.834], [9.14, 1.36, 23.152], [6.555, 6.609, 24.255], [2.775, 10.11, 22.864], [0.012, 4.862, 24.623], [3.89, 8.362, 23.154], [5.262, 1.361, 24.626], [0.011, 1.36, 24.625], [4.924, 10.252, 13.146], [8.194, 11.742, 19.383], [2.084, 9.049, 17.312], [9.14, 8.36, 23.152], [4.148, 8.337, 20.892], [5.307, 7.15, 14.895], [6.3, 4.62, 13.674], [4.369, 9.574, 15.165], [9.887, 5.28, 15.943], [3.054, 1.398, 19.483], [10.134, 7.89, 16.172], [2.078, 8.856, 14.661], [5.024, 5.49, 14.546], [9.076, 6.614, 16.782], [2.732, 4.141, 17.309], [7.164, 3.07, 19.222], [3.769, 2.752, 16.891], [6.642, 10.531, 15.412], [3.332, 2.617, 15.321], [4.085, 4.858, 21.01], [6.573, 4.942, 20.74], [8.242, 1.469, 17.314], [0.276, 2.826, 15.796], [2.896, 1.454, 17.648], [7.753, 2.691, 15.191], [1.571, 4.448, 15.12], [2.134, 2.852, 20.046], [2.056, 6.605, 16.135], [1.424, 8.136, 16.022], [6.958, 1.492, 16.093]]}, "run_times": ["melt and quench of 2 cells with the learned potential PET-MAD, 64 runs (170 atoms): 3,049 to 9,246 s each on 4 vCPUs (AMD EPYC).", "r²SCAN relaxation, 128 runs (170 atoms): 120 to 1,245 s each on 16 vCPUs (AMD EPYC, Intel Xeon).", "HSE06 single point, 4 runs (170 atoms): 857 to 1,393 s each on 16 vCPUs (AMD EPYC, Intel Xeon)."]}